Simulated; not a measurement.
{"formula": "Cu3ZrSe4", "space_group": "Amm2", "property": "Bader charges", "method": {"name": "r²SCAN, with Bader's analysis of the density", "program": "our DFT code", "known_error": "In our tests on over 100 crystals, our DFT code's and VASP's mean charges of an element differed by 0.01 e in the median, and by about 0.3 e at most, in perchlorates, where our DFT code's match a calculation with all the electrons."}, "notes": ["Sites are numbered by element in the order of the structure's list, and are given only where an element's atoms differ by 0.05 e or more.", "A Bader charge is not an oxidation state: in a salt it's usually smaller, and in an alloy it also counts how the atoms share the space.", "Our own script averages the atoms' charges, and gives any maximum of the density on a bond between two like atoms of a non-metal or metalloid to those atoms.", "Electrons between the atoms, as in an electride, count as an atom's unless the density has a maximum there."], "values": {"mean_charges_e": {"Cu": 0.47, "Zr": 1.98, "Se": -0.85}, "charges_of_unlike_sites_e": {"Se1": -0.91, "Se2": -0.94, "Se3": -0.78}, "mean_basin_volumes_Å3": {"Cu": 14.5, "Zr": 13.7, "Se": 27.3}}, "structure": {"cell": {"a": 3.927, "b": 8.828, "c": 9.599}, "sites": [["Cu", "2a", 0, 0, 0], ["Cu", "4e", 0.5, 0.2161, 0.2985], ["Zr", "2a", 0, 0, 0.6564], ["Se", "2b", 0.5, 0, 0.4603], ["Se", "2b", 0.5, 0, 0.8641], ["Se", "4d", 0, 0.2028, 0.1614]], "relaxed_in": "r²SCAN", "starting_structure": "a calculated one from the Alexandria database"}, "ground_state": {"method": "r²SCAN", "program": "our DFT code", "energy_above_hull_meV_per_atom": 80, "magnetic_order": "none"}, "run_times": {"this_property": ["Our DFT code, r²SCAN single point with Bader charges (8 atoms, 576 k-points): 71 s on 4 vCPUs (Intel Xeon)."]}}